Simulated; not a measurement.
{"material": "Ta(110) on Zr-ended SrZrO₃(101) (orthorhombic perovskite structure)", "family": "metal films on oxides and halides", "design": {"metal": "Ta(110)", "substrate": "SrZrO3(101):Zr"}, "interface": "Ta(110) on Zr-ended SrZrO₃(101) (orthorhombic perovskite structure)", "metal_structure": "bcc", "model": "A clean film on a clean face, at 0 K. It is strained to a common cell with at least six of its atoms to a layer, and never to a smaller one or a multiple of that, even where the two lattices match, so it usually meets the face at many different sites. The work of adhesion is the work to part them, or twice the metal's surface energy if that is less. The contact angle follows from it by the Young–Dupré equation.", "method": "r²SCAN+rVV10 with PAW at 450 eV, in the DFT code. The learned potential PET-MAD searched for the face's reconstruction and the film's placing, and DFT relaxed the lowest that it found, with the ceramic's lower half held and the film's outer layers rigid. There is no dipole correction. Each material's crystal and surface energy, and an insulator's band edges, were calculated once beforehand, and aren't among this design's timed runs.", "check_against_measurements": {"summary": "The work of adhesion was compared with published wetting, mostly read at second hand (Harding 1970, Ogino 1973, Li 1992, Gladkikh 2015, and others). Nearly all is of liquid drops, whose works were divided by 0.78, the median ratio of the liquids' measured tensions to the calculated surface energies. On 46 pairs, changes were 0.73 J/m² off, against 0.84 for predicting none, but changes of substrate alone were no better than predicting none, and Fe, Co and Ni on silica came out about 1 J/m² too low. So the least change is supported only for a change of metal. A single contact angle, fitted to all pairs, does better, at 0.60. Pairs that reacted in the laboratory were left out, though some are allowed here, such as Ti on MgO. The angle was not scored, and the height and the barrier are unchecked. Three pairs that were found later, on Y₂O₃ and BaTiO₃, were missed by 0.4 to 0.6 J/m², and leave those figures nearly as they are. Only 16 of the listed crystals were compared, so the rest are unchecked, as are films of Sb, Bi and compounds.", "properties": {"work of adhesion": {"bar": "missed, with an error in a change of 0.73 J/m² where at most 0.45 was allowed, and 73% of signs right where 80% were needed", "least_change_taken_as_resolved": "0.8 J/m²"}}, "failed": {"a work of adhesion's change between two substrates": "an error in a change of 0.68 J/m², against a bar of 0.45 and 0.60 for predicting no change"}}, "warnings": ["This face's ending names its highest atoms, or an ionic crystal's highest cation, which needn't make up its whole outer plane."], "work_of_adhesion_J_per_m2": 1.98, "work_to_part_J_per_m2": 1.98, "work_to_part_before_sides_relax_J_per_m2": 3.62, "work_to_part_by_PET_MAD_J_per_m2": 1.6, "given_back_as_sides_relax_J_per_m2": {"film": 0.69, "ceramic": 0.94}, "contact_angle_degrees": 108, "metal_surface_energy_J_per_m2": 2.86, "ceramic_surface_energy_mean_of_both_faces_J_per_m2": 1.44, "first_layer_above_highest_ceramic_atom_angstrom": 2.21, "first_layer_to_nearest_ceramic_atom": {"Ta–Sr": {"least_angstrom": 4.32, "mean_angstrom": 4.88, "film_atoms": 9, "film_atoms_near_the_least": 4, "near_means_within_angstrom": 0.35}, "Ta–O": {"least_angstrom": 2.0, "mean_angstrom": 2.72, "film_atoms": 9, "film_atoms_near_the_least": 5, "near_means_within_angstrom": 0.35}, "Ta–Zr": {"least_angstrom": 2.88, "mean_angstrom": 3.15, "film_atoms": 9, "film_atoms_near_the_least": 8, "near_means_within_angstrom": 0.35}}, "in_the_top_angstrom_of_a_cell_of_the_bare_face": "8 O and 4 Zr", "area_angstrom2": 67.2, "film_principal_strains": [0.0143, -0.0419], "angle_as_laid_between_film_shortest_in_plane_bond_and_face_shortest_repeat_degrees": 0.0, "k_mesh": [3, 3, 1], "electron_barrier_with_HSE06_edges_eV": 1.5, "ceramic_HSE06_gap_on_its_mesh_eV": 5.34, "barrier_range_over_the_middle_atoms_eV": 0.61, "barrier_definition": "The bulk's HSE06 conduction edge, lined up on the electrostatic potential at the slab's middle atoms, less the slab's r²SCAN+rVV10 Fermi level. The range is the span of those atoms' line-ups. That span is between single sites of a thin, relaxed slab, and isn't the mean's error. In 173 test designs the innermost atoms alone moved the mean by at most about 0.25 eV.", "bulk_HSE06_and_r2SCAN_edges_seconds_on_16_CPUs": 61, "crystals": ["SrZrO₃ is indexed in Pnma, with a = 5.824 Å, b = 8.187 Å, c = 5.776 Å, as DFT relaxed it. It started from the Crystallography Open Database's entry 1528398, which PET-MAD relaxed first."], "structure_relaxed_by_PET_MAD": {"cell_angstrom": [[0.0, 8.187, 0.0], [-8.203, 0.0, 0.0], [0.0, 0.0, 26.903]], "elements": ["Sr", "Sr", "O", "O", "O", "O", "Sr", "Sr", "O", "O", "O", "O", "Zr", "Zr", "Zr", "Zr", "O", "O", "O", "O", "Sr", "Sr", "O", "O", "O", "O", "Sr", "Sr", "O", "O", "O", "O", "Zr", "Zr", "Zr", "Zr", "O", "O", "O", "O", "Ta", "Ta", "Ta", "Ta", "Ta", "Ta", "Ta", "Ta", "Ta", "Ta", "Ta", "Ta", "Ta", "Ta", "Ta", "Ta", "Ta", "Ta", "Ta", "Ta", "Ta", "Ta", "Ta", "Ta", "Ta", "Ta", "Ta", "Ta", "Ta", "Ta", "Ta", "Ta", "Ta", "Ta", "Ta", "Ta"], "positions_angstrom": [[-2.002, 6.142, 5.512], [-6.499, 6.141, 5.531], [-3.818, 3.743, 5.502], [-3.817, 0.35, 5.502], [-0.202, 4.5, 5.5], [-0.201, 7.784, 5.501], [-5.771, 2.047, 5.718], [-1.976, 2.047, 5.717], [-7.9, 2.047, 7.051], [-6.089, 4.44, 7.231], [-6.089, 7.843, 7.231], [-3.619, 6.141, 7.321], [-8.147, 0.014, 7.489], [-8.147, 4.08, 7.488], [-4.026, 8.182, 7.489], [-4.026, 4.1, 7.489], [-4.418, 2.047, 7.766], [-1.981, 3.769, 7.832], [-1.981, 0.325, 7.832], [-0.16, 6.141, 7.92], [-6.181, 6.183, 9.549], [-2.168, 6.189, 9.403], [-7.748, 3.796, 9.581], [-7.775, 0.306, 9.693], [-4.404, 4.417, 9.605], [-4.317, 7.79, 9.618], [-1.723, 2.018, 9.678], [-5.949, 2.022, 9.786], [-3.744, 2.003, 11.027], [-1.951, 4.409, 11.026], [-1.876, 7.917, 11.178], [-7.563, 6.153, 11.862], [-3.85, 8.201, 11.588], [-8.153, 0.066, 11.865], [-8.186, 4.197, 11.53], [-3.888, 3.992, 11.553], [-0.517, 2.21, 11.996], [-6.12, 3.522, 11.924], [-5.945, 0.446, 12.051], [-4.362, 6.04, 11.996], [-3.624, 11.2, 14.493], [-2.812, 8.41, 14.518], [-1.795, 13.747, 14.421], [-6.263, 11.438, 13.9], [-5.64, 8.626, 14.052], [-4.491, 14.101, 13.994], [-0.875, 10.864, 14.018], [-8.265, 8.33, 14.735], [-7.334, 14.05, 14.035], [-2.728, 12.554, 16.687], [-1.818, 9.823, 16.709], [-0.954, 7.008, 16.782], [-5.47, 12.594, 16.583], [-4.554, 9.834, 16.68], [-3.686, 7.08, 16.698], [-8.181, 12.542, 16.568], [-7.254, 9.906, 16.675], [-6.386, 7.112, 16.645], [-3.644, 11.194, 19.073], [-2.732, 8.465, 19.073], [-1.821, 13.924, 19.073], [-6.378, 11.194, 19.073], [-5.467, 8.465, 19.073], [-4.555, 13.924, 19.073], [-0.91, 11.194, 19.073], [-8.201, 8.465, 19.073], [-7.29, 13.924, 19.073], [-2.732, 12.559, 21.404], [-1.821, 9.83, 21.404], [-0.91, 7.101, 21.404], [-5.467, 12.559, 21.404], [-4.555, 9.83, 21.404], [-3.644, 7.101, 21.404], [-8.201, 12.559, 21.404], [-7.29, 9.83, 21.404], [-6.378, 7.101, 21.404]]}, "structure_relaxed_by_DFT": {"cell_angstrom": [[0.0, 8.187, 0.0], [-8.203, 0.0, 0.0], [0.0, 0.0, 26.903]], "elements": ["Sr", "Sr", "O", "O", "O", "O", "Sr", "Sr", "O", "O", "O", "O", "Zr", "Zr", "Zr", "Zr", "O", "O", "O", "O", "Sr", "Sr", "O", "O", "O", "O", "Sr", "Sr", "O", "O", "O", "O", "Zr", "Zr", "Zr", "Zr", "O", "O", "O", "O", "Ta", "Ta", "Ta", "Ta", "Ta", "Ta", "Ta", "Ta", "Ta", "Ta", "Ta", "Ta", "Ta", "Ta", "Ta", "Ta", "Ta", "Ta", "Ta", "Ta", "Ta", "Ta", "Ta", "Ta", "Ta", "Ta", "Ta", "Ta", "Ta", "Ta", "Ta", "Ta", "Ta", "Ta", "Ta", "Ta"], "positions_angstrom": [[-2.002, 6.142, 5.512], [-6.499, 6.141, 5.531], [-3.818, 3.743, 5.502], [-3.817, 0.35, 5.502], [-0.202, 4.5, 5.5], [-0.201, 7.784, 5.501], [-5.771, 2.047, 5.718], [-1.976, 2.047, 5.717], [-7.9, 2.047, 7.051], [-6.089, 4.44, 7.231], [-6.089, 7.843, 7.231], [-3.619, 6.141, 7.321], [-8.147, 0.014, 7.489], [-8.147, 4.08, 7.488], [-4.026, 8.182, 7.489], [-4.026, 4.1, 7.489], [-4.418, 2.047, 7.766], [-1.981, 3.769, 7.832], [-1.981, 0.325, 7.832], [-0.16, 6.141, 7.92], [-6.184, 6.187, 9.531], [-2.174, 6.186, 9.403], [-7.748, 3.789, 9.569], [-7.768, 0.299, 9.677], [-4.415, 4.446, 9.589], [-4.331, 7.783, 9.602], [-1.706, 2.016, 9.668], [-5.956, 2.009, 9.759], [-3.751, 2.006, 10.955], [-1.957, 4.392, 11.016], [-1.872, 7.936, 11.149], [-7.586, 6.145, 11.825], [-3.831, 8.213, 11.561], [-8.136, 0.069, 11.842], [-8.184, 4.191, 11.514], [-3.914, 3.965, 11.523], [-0.479, 2.198, 11.978], [-6.123, 3.51, 11.892], [-5.948, 0.443, 12.006], [-4.352, 6.043, 11.98], [-3.64, 11.177, 14.454], [-2.808, 8.405, 14.471], [-1.813, 13.709, 14.4], [-6.257, 11.45, 13.885], [-5.634, 8.642, 13.995], [-4.518, 14.095, 13.967], [-0.876, 10.826, 14.004], [-8.248, 8.324, 14.716], [-7.332, 14.038, 14.032], [-2.742, 12.528, 16.674], [-1.825, 9.804, 16.688], [-0.949, 6.998, 16.755], [-5.487, 12.596, 16.544], [-4.564, 9.833, 16.662], [-3.67, 7.073, 16.654], [-8.194, 12.54, 16.547], [-7.266, 9.925, 16.666], [-6.363, 7.105, 16.595], [-3.652, 11.186, 18.992], [-2.74, 8.457, 18.992], [-1.829, 13.915, 18.992], [-6.386, 11.186, 18.992], [-5.474, 8.457, 18.992], [-4.563, 13.915, 18.992], [-0.917, 11.186, 18.992], [-8.209, 8.457, 18.992], [-7.297, 13.915, 18.992], [-2.74, 12.551, 21.322], [-1.829, 9.822, 21.322], [-0.917, 7.092, 21.322], [-5.474, 12.551, 21.322], [-4.563, 9.822, 21.322], [-3.652, 7.092, 21.322], [-8.209, 12.551, 21.322], [-7.297, 9.822, 21.322], [-6.386, 7.092, 21.322]]}, "run_times": ["search of a film's placings with PET-MAD (76 atoms): 85 s on 16 vCPUs (AMD EPYC).", "r²SCAN+rVV10 relaxation of a slab, 5 runs (36 to 76 atoms): 24 to 204 s each on 16 vCPUs (AMD EPYC).", "r²SCAN+rVV10 levels of a slab (76 atoms): 32 s on 16 vCPUs (AMD EPYC)."]}